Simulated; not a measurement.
{"formula": "Mg2PdIn2", "space_group": "I4_1/amd", "property": "plasma frequency and Fermi velocity", "method": {"name": "r²SCAN", "program": "The DFT code and BoltzTraP2 26.3.1", "known_error": "In our tests on 28 metals, its plasma frequencies missed the measured ones by 13% in the median and were mostly too high, most of all in the magnets Fe and FeSn, at 1.7 and 2.6 times the measured."}, "notes": ["BoltzTraP2 interpolated the bands from 4499 irreducible k-points. The sums over the Fermi surface are at 300 K, without spin–orbit coupling. The plasma frequency is Drude's, unscreened. All electrons are taken to have one mean free path λ, which isn't calculated. Correlations that make electrons heavier are left out."], "structure": {"origin_choice": 2, "cell": {"a": 4.486, "c": 21.594}, "sites": [["Mg", "8e", 0, 0.25, 0.1956], ["Pd", "4a", 0, 0.75, 0.125], ["In", "8e", 0, 0.25, 0.0517]], "relaxed_in": "r²SCAN", "starting_structure": "a calculated one from the Alexandria database"}, "values": {"plasma_frequency_eV": 6.88, "rms_fermi_velocity_1e5_m_per_s": 10.2, "resistivity_times_mean_free_path_1e-16_ohm_m2": 11.0, "lowest_plasma_frequency_eV": 6.65, "highest_plasma_frequency_eV": 6.99, "resistivity_times_mean_free_path_along_best_axis_1e-16_ohm_m2": 10.9, "resistivity_times_mean_free_path_along_worst_axis_1e-16_ohm_m2": 11.3}, "ground_state": {"method": "r²SCAN", "program": "dft", "energy_above_hull_meV_per_atom": 59, "magnetic_order": "none"}, "notes_on_the_results": {"notes": ["The plasma frequency is 6.99 eV in the ab plane and 6.65 along c, with a root mean square of 6.88. On their own k-mesh, these sums have 0.38 states per eV and atom at the Fermi level.", "The resistivity times λ is 10.9 × 10⁻¹⁶ Ω m² in the ab plane and 11.3 along c, with a harmonic mean of 11.0."]}, "run_times": {"this_property": ["r²SCAN single point with band energies (10 atoms, 243 k-points, bands at 60 k-points): 16 s on 4 vCPUs (Intel Xeon).", "r²SCAN single point with band energies, 12 runs (10 atoms, 243 k-points): from 8 s (bands at 108 k-points) to 49 s (bands at 1,500 k-points) on 16 vCPUs (Intel Xeon), summing to 5.1 min.", "BoltzTraP2, band interpolation and Boltzmann transport, 5 runs (10 atoms, 8 bands): from 13 s (108 irreducible k-points) to 24 s (1,624 irreducible k-points) on 4 vCPUs (AMD EPYC), summing to 81 s.", "BoltzTraP2, band interpolation and Boltzmann transport (10 atoms, 8 bands, 4,499 irreducible k-points): 2.3 min on 32 vCPUs (AMD EPYC).", "Together these used 2.7 vCPU-hours."]}}